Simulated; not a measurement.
{"formula": "AlWO4", "space_group": "Cmmm", "property": "lattice thermal conductivity", "of": {"temperature_K": 300}, "method": {"name": "the phonons' Boltzmann equation with three-phonon, four-phonon and isotope scattering but none by spins, and wave-like tunnelling between branches, on forces from r²SCAN+U", "program": "The DFT code, phono3py 4.13 and FourPhonon 1.3, with our own scripts for the force constants", "known_error": "In our test of r²SCAN near 300 K on 44 crystals that are bonded in three dimensions, it lay typically 13% above single crystals' measured values and 50% above polycrystals', and one in ten was off by a factor of 2. None of those was a metal or a magnet, or held hydrogen."}, "notes": ["The crystal is taken as perfectly ordered, and any mixing of its elements on one kind of site, as in a solid solution, would usually lower the conductivity, and greatly if their masses differ widely.", "The conductivity is a mean over directions, for the perfect lattice as it is at 0 K, whether or not that survives to this temperature.", "The force constants were fitted to the forces in 76 randomly displaced supercells, with Born charges found by perturbation theory with PBEsol+U, on the crystal as relaxed in that.", "The strongest bonds set the cubic forces' share, which says little of a loosely held atom.", "The carriers' medians are weighted by the heat that each mode carries, and that of the free path needn't be the product of the other two. These medians follow whichever modes still carry the heat, so more scattering can raise them.", "Branches are counted from the lowest at each wavevector.", "The phonons' mesh has 2,142 wavevectors, and a listed mode's share of the heat is that of all its equivalent wavevectors together. The modes nearest Γ also stand for the longer waves that the mesh misses, so their shares, and those of the lowest frequencies, depend on the mesh.", "Tunnelling between branches is in the conductivity, and is left out of the shares of the heat and of the medians. Tunnelling isn't calculated again for any figure in grains, with one isotope or without four-phonon scattering.", "The grains' walls are taken to scatter every phonon.", "The heat capacity and the diffusivity too are the vibrations' alone.", "Wavevectors q are in the reciprocal axes of the conventional cell.", "The values leave out spin–orbit coupling.", "The remaining notes are on the crystal's structure and ground state.", "A measured crystal that otherwise matches it is reported with a distortion to a lower symmetry, which the calculated one lacks.", "The gap in r²SCAN+U may be too narrow, but a U on Mo or W can also open a gap in a crystal that is really a metal.", "The magnetic orders were compared without spin–orbit coupling, which is strong on W, and can change which is lowest.", "r²SCAN+U can choose the wrong magnetic order, or give one to a crystal that really has none.", "A U can give moments to a compound with one d electron that really has none, as it does the metal SrVO₃, and VO₂, whose ions really pair."], "caution": "The crystal's structure or ground state is in some doubt; see the notes after the results.", "values": {"conductivity_W_per_m_K": 21, "conductivity_by_axis_W_per_m_K": {"a": 25, "b": 20, "c": 18}, "isotopically_pure_conductivity_W_per_m_K": 21, "conductivity_in_100_nm_grains_W_per_m_K": 12, "lattice_thermal_diffusivity_mm2_per_s": 7.3, "isochoric_heat_capacity_MJ_per_m3_K": 2.88, "heat_carriers": {"median_free_path_nm": 68, "median_speed_km_per_s": 4.0, "median_lifetime_ps": 15, "percent_of_heat_capacity_that_carries_half_the_heat": 0.98}, "frequency_below_which_heat_is_carried_cm-1": {"50%": 98, "90%": 304}, "percent_of_heat_by_frequency_cm-1": {"0 to 50": 20, "50 to 100": 31, "100 to 150": 23, "150 to 200": 4, "200 to 250": 5, "250 to 300": 6, "300 to 350": 4, "350 to 400": 3, "over 400": 4}, "percent_of_heat_by_branch": {"1": 21, "2": 33, "3": 24, "4": 5, "5": 5, "6": 4, "7 to 18": 8}, "modes_that_carry_the_most_heat": [{"branch": 1, "at": "q = (1/9, 0, 0)", "equivalent_wavevectors": 2, "frequency_cm-1": 20, "speed_km_per_s": 3.3, "lifetime_ps": 860, "percent_of_heat": 4.6}, {"branch": 3, "at": "q = (1/9, 1/7, 0)", "equivalent_wavevectors": 4, "frequency_cm-1": 65, "speed_km_per_s": 6.7, "lifetime_ps": 69, "percent_of_heat": 3.2}, {"branch": 1, "at": "q = (0, 1/7, 0)", "equivalent_wavevectors": 2, "frequency_cm-1": 24, "speed_km_per_s": 3.2, "lifetime_ps": 430, "percent_of_heat": 2.9}, {"branch": 1, "at": "q = (1/9, 0, 1/17)", "equivalent_wavevectors": 4, "frequency_cm-1": 37, "speed_km_per_s": 4.3, "lifetime_ps": 130, "percent_of_heat": 2.3}, {"branch": 2, "at": "q = (0, 0, 1/17)", "equivalent_wavevectors": 2, "frequency_cm-1": 32, "speed_km_per_s": 4.7, "lifetime_ps": 170, "percent_of_heat": 2.1}, {"branch": 3, "at": "q = (1/9, 0, 0)", "equivalent_wavevectors": 2, "frequency_cm-1": 53, "speed_km_per_s": 8.8, "lifetime_ps": 55, "percent_of_heat": 2.1}, {"branch": 3, "at": "q = (1/9, 1/7, 1/17)", "equivalent_wavevectors": 8, "frequency_cm-1": 83, "speed_km_per_s": 6.5, "lifetime_ps": 25, "percent_of_heat": 1.9}, {"branch": 2, "at": "q = (0, 1/7, 0)", "equivalent_wavevectors": 2, "frequency_cm-1": 34, "speed_km_per_s": 4.3, "lifetime_ps": 140, "percent_of_heat": 1.8}], "heat_capacity_weighted_anharmonic_linewidth_percent_of_frequency": 2.6, "cubic_forces_at_classical_thermal_displacements_percent_of_harmonic": 13, "four_phonon_percent_of_heat_carrying_phonons_scattering": 4, "tunnelling_percent_of_conductivity": 2}, "structure": {"cell": {"a": 6.304, "b": 6.469, "c": 2.96}, "sites": [["Al", "2a", 0, 0, 0], ["W", "2c", 0.5, 0, 0.5], ["O", "4h", 0.1973, 0, 0.5], ["O", "4i", 0, 0.2906, 0]], "relaxed_in": "r²SCAN+U (U = 3 eV on W)", "starting_structure": "a calculated one from the Materials Project"}, "ground_state": {"method": "r²SCAN+U", "program": "dft", "energy_above_hull_meV_per_atom": 7, "magnetic_order": "antiferromagnetic"}, "notes_on_the_results": {"notes": ["The forces are those of the antiferromagnetic state that was calculated, at 0 K. Its spins or orbitals then have less symmetry than the crystal, so the fit averages the force constants over their domains, and misses the harmonic forces by 1.6%. Heat that the spins carry is left out, and so is their scattering of phonons. That scattering would lower the lattice's part, above all where the spins are disordered. In our test at 300 K, MnF₂, MnO and MnTe, and NiO and Fe₂O₃ with a U, came out at 0.7 to 1.4 times their measured conductivities, but Cr₂O₃ at 3.4 times.", "The conductivity would be 5% higher without four-phonon scattering, and 2% lower in the relaxation-time approximation.", "Our own correction for the longest sound waves, which phono3py's mesh samples poorly, gives 12% of the conductivity.", "A separate calculation of its harmonic spectrum, by frozen waves, found no imaginary mode at its own wavevectors.", "The remaining notes are on the crystal's structure and ground state.", "The crystal lies 7 meV per atom above another structure of this formula, a measured one (COD 1544388) in space group C2/m.", "A U works against bonds between atoms of Mo or W, and favours moments in their place: in our tests with r²SCAN, it removed the pairs of MoO₂'s measured structure, and took the real La₂Mo₂O₇ from 9 to 67 meV per atom above the hull. Here such atoms have moments and lie near enough to bond, so those moments, the structure and any gap may be false, and the crystal may seem more stable than it is."]}, "run_times": {"this_property": ["Drawing of randomly displaced supercells: 2 s on 4 vCPUs (AMD EPYC).", "r²SCAN+U single point, 66 runs (spin-polarised): from 11 s (48 atoms, 2×2×2 k-mesh) to 99 s (60 atoms, 2×2×2 k-mesh) on 16 vCPUs, summing to 21 min.", "r²SCAN+U single point, 14 runs (spin-polarised): from 16 s (36 atoms, 6 k-points) to 26 s (36 atoms, 9 k-points) on 4 vCPUs (AMD EPYC), summing to 4.9 min.", "PBEsol+U single point, 5 runs (12 atoms, spin-polarised): from 6 s (72 k-points) to 15 s (288 k-points) on 4 vCPUs (AMD EPYC), summing to 40 s.", "PBEsol+U search for the lowest filling of the orbitals, 2 runs (12 atoms, 36 k-points, spin-polarised, light settings): 3 to 20 s each on 4 vCPUs (AMD EPYC).", "PBEsol+U relaxation (12 atoms, 72 k-points, spin-polarised, 6 steps): 13 s on 4 vCPUs (AMD EPYC).", "PBEsol+U single point with band energies, 2 runs (12 atoms, 288 k-points, spin-polarised): 6 s (bands at 37 k-points) and 10 s (bands at 141 k-points) on 16 vCPUs (AMD EPYC).", "PBEsol+U single point with band energies (12 atoms, 288 k-points, bands at 15 k-points, spin-polarised): 14 s on 4 vCPUs (AMD EPYC).", "PBEsol+U DFPT permittivity and Born charges with their ground state (12 atoms, 120 k-points, spin-polarised): 56 s on 16 vCPUs (AMD EPYC).", "phono3py and FourPhonon, phonon Boltzmann transport with three-phonon scattering and randomly sampled four-phonon processes, after a fit of force constants to given forces (6 atoms, 2,142 three-phonon q-points): 3.8 min on 16 vCPUs (Intel Xeon).", "Together these used 7.4 vCPU-hours."]}}